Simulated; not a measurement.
{"formula": "Ca3Rh2Bi4", "space_group": "C2/m", "property": "band gap", "method": {"name": "HSE06, without phonons or spin–orbit coupling, but for the values that name the coupling", "program": "dft", "known_error": "In our tests HSE06 closed several narrow gaps, of up to 0.3 eV, and an optical one of 0.75 eV. A zero can also be false where the real crystal has a lower symmetry."}, "structure": {"cell": {"a": 11.477, "b": 4.711, "c": 9.125, "beta": 105.83}, "sites": [["Ca", "2a", 0, 0, 0], ["Ca", "4i", 0.3713, 0, 0.3092], ["Rh", "4i", 0.2991, 0, 0.6007], ["Bi", "4i", 0.087, 0, 0.3801], ["Bi", "4i", 0.2994, 0, 0.9039]], "relaxed_in": "r²SCAN+rVV10", "starting_structure": "a calculated one from the Alexandria database"}, "values": {"band_gap_eV": 0.0, "band_gap_with_spin_orbit_eV": 0.0}, "ground_state": {"method": "r²SCAN+rVV10", "program": "dft", "energy_above_hull_meV_per_atom": 72, "band_gap_eV": 0.0, "band_gap_with_spin_orbit_eV": 0.0, "magnetic_order": "none"}, "notes_on_the_results": {"notes": ["When HSE06 is made self-consistent with spin–orbit coupling, there is still no gap."]}, "run_times": {"this_property": ["HSE06 single point with band energies (9 atoms, 81 k-points, bands at 11 k-points): 29 s on 16 vCPUs (AMD EPYC).", "r²SCAN+SOC single point with band energies (9 atoms, 120 k-points, with a search for the band edges over many further k-points): 19 s on 16 vCPUs (AMD EPYC).", "HSE06+SOC single point with band energies (9 atoms, 81 k-points, bands at 4 k-points): 2.6 min on 32 vCPUs (AMD EPYC).", "r²SCAN single point (9 atoms, 50 k-points): 8 s on 4 vCPUs (AMD EPYC).", "r²SCAN single point (9 atoms, 450 k-points): 12 s on 16 vCPUs (AMD EPYC).", "r²SCAN single point with band energies (9 atoms, 200 k-points, bands at 282 k-points): 22 s on 16 vCPUs (AMD EPYC).", "Together these used 1.7 vCPU-hours."]}}